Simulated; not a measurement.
{"formula": "Li2Au2GaGe", "space_group": "P-6m2", "property": "orbital make-up of the electronic states", "method": {"name": "r²SCAN, with Löwdin's projections of the states", "program": "our DFT code", "known_error": "In our tests on 61 crystals, our DFT code and VASP agreed within 0.05 eV on a centre and 1 point on a share nine times in ten, but another choice of orbitals often changes a share by 10 to 60% of itself, and typically moves a centre by 0.1 eV, or by 0.3 for an early metal's d and 0.7 for a metal's p."}, "notes": ["Our DFT code projects the states on free atoms' orbitals, made orthogonal by Löwdin's method, and our own script averages over energy, so counts and shares are approximate.", "A shell's centre is the mean energy of the middle 80% of its filled states, over all its element's atoms, and its marks are the means around their 10% and 90% points. Its count includes its share of the bonds, so a formally empty shell has one too.", "Energies are from the Fermi level, and states are counted down to −12 eV, or −17 for Ga 4s, Ga 4p, Ge 4s and Ge 4p. A shell may have gaps between its marks, so its centre is a mean and needn't be a level. Weight in a distant band can pull a mark far out, and the centre too.", "Densities of states are of both spins, and are converged to about 5%, except beside narrow peaks and in dips. Those at the Fermi level are averaged over about 0.1 eV, so beside a steep edge they take in its tail.", "The rest of the states lies in shells that aren't named, such as most elements' outer s, or in no orbital, as between the atoms. Most metals' empty p shells aren't projected on, so their neighbours' counts and shares take in part of that weight.", "These states are calculated without spin–orbit coupling, which would split Au 5d."], "values": {"filled_shells": {"Au 5d": {"electrons_per_atom": 9.6, "centre_eV": -5.22, "lower_mark_eV": -6.3, "upper_mark_eV": -3.9}, "Ga 4s": {"electrons_per_atom": 1.5, "centre_eV": -6.43, "lower_mark_eV": -8.6, "upper_mark_eV": -1.5}, "Ga 4p": {"electrons_per_atom": 2.4, "centre_eV": -3.37, "lower_mark_eV": -6.7, "upper_mark_eV": -0.5}, "Ge 4s": {"electrons_per_atom": 1.6, "centre_eV": -8.65, "lower_mark_eV": -10.6, "upper_mark_eV": -2.3}, "Ge 4p": {"electrons_per_atom": 3.2, "centre_eV": -3.49, "lower_mark_eV": -6.5, "upper_mark_eV": -0.7}}, "states_at_the_fermi_level_per_eV_per_atom": 0.24, "mean_states_per_eV_per_atom_in_ranges_from_the_fermi_level": {"−1.5 to 0 eV": 0.28, "−0.3 to 0 eV": 0.25, "0 to 0.3 eV": 0.24, "0 to 1.5 eV": 0.24}, "shares_at_the_fermi_level_percent": {"Ga 4p": 35, "Ge 4p": 27, "Au 5d": 11, "Ga 4s": 5, "Ge 4s": 4, "the rest": 17}, "states_at_the_fermi_level_per_eV_per_atom_of_its_element": {"Au 5d": 0.084, "Ga 4s": 0.077, "Ga 4p": 0.51, "Ge 4s": 0.056, "Ge 4p": 0.4}}, "structure": {"cell": {"a": 4.446, "c": 5.72}, "sites": [["Li", "2g", 0, 0, 0.246], ["Au", "1c", "1/3", "2/3", 0], ["Au", "1f", "2/3", "1/3", 0.5], ["Ga", "1d", "1/3", "2/3", 0.5], ["Ge", "1e", "2/3", "1/3", 0]], "relaxed_in": "r²SCAN", "starting_structure": "a calculated one from the Open Quantum Materials Database"}, "ground_state": {"method": "r²SCAN", "program": "our DFT code", "energy_above_hull_meV_per_atom": 6, "magnetic_order": "none"}, "notes_on_the_results": {"notes": ["Within 1.5 eV of the Fermi level the density of states, per eV and atom and averaged over about 0.1 eV, is highest (0.33) at −1.20 eV. Within 1.5 eV of the Fermi level it is lowest (0.23) at +0.60 eV."]}, "run_times": {"this_property": ["Our DFT code, r²SCAN single point with density of states (6 atoms, 486 k-points, 3,468-point k-mesh for the density of states): 68 s on 4 vCPUs (Intel Xeon)."]}}